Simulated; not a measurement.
{"series": "the reactions of one O vacancy (at O253, a vacancy of O) in a stack of orthorhombic Hf₀.₅Zr₀.₅O₂(100) on amorphous Al₂O₃, by the reagent", "what_changes": "the reagent", "about": "These values are gathered from the members' own records, and the series may have further members that aren't given here. A pair of members is compared in the methods that have both. The methods disagree on it if two put it in opposite orders, each by more than any stated margin, and it's otherwise too close to tell if one is within that margin. Signs are counted likewise. A percentage is null where the mean size is within the margin. Agreement between methods doesn't show that they're right.", "quantities": [{"quantity": "the barrier from the start, in eV", "methods_and_checks": ["Plane-wave PAW DFT, with waves that fade out about a cutoff of 510 eV and end at 561, the one k-point (¼, ¼, ¼) and 0.01 eV of Gaussian smearing. A learned potential proposed each route, and r²SCAN and HSE06 each relaxed its ends and its elastic band, unless a member's note says otherwise. The other hybrids are single points on HSE06's path, and the other functionals on r²SCAN's. Each member has its own lowest route, so the partner atoms can differ, as well as what the series changes. A route has a start and an end. Each is this route's own local minimum, with the reactants or the products side by side, and their lowest form can lie well under it. Against 10 measured activation energies of H₂'s reaction with dangling bonds and of the H's loss, with zero-point terms, HSE06 was 0.35 eV off on average (16% of their size). That missed our marks, but beat predicting no change between like cases. The others' mean misses were: HISS 0.36 eV (17%), r²SCAN 0.39 eV (18%). At the Si and Ge of a channel, its barriers counted from H₂ in the gas were on average 0.33 eV too low (21%), and its energies to free an H atom 0.48 eV too high (18%). Some of the measured barriers count from H₂ dissolved in the oxide, which could move that first error by 0.1 eV (6%) either way. Those are all in Si, SiGe, SiC or SiO₂, and no other material's, passivant's or step's energy was checked."], "members": [{"member": "H that leaves", "note": "The step is H in the O vacancy → the vacancy + H on a nearby anion, in a cell of charge +1.", "HSE06": 3.52, "HISS": 3.79, "r²SCAN": 3.63}, {"member": "a proton that strips its H", "note": "The step is H in the O vacancy + H on a nearby anion → the vacancy + H₂, in a cell of charge +2. In r²SCAN another route's start, with the reactants placed otherwise, lies 0.08 eV under this one's, so the barrier from there is that much higher.", "HSE06": 0.6, "HISS": 0.65, "r²SCAN": 0.49}], "agreement": {"margin": 0.05, "all methods": {"on_each_member's_sign": {"agree": 2, "disagree": 0}, "on_each_pair's_order": {"agree": 1, "disagree": 0}}, "HISS against HSE06": {"on_each_member's_sign": {"agree": 2, "disagree": 0}, "on_each_pair's_order": {"agree": 1, "disagree": 0}, "mean_difference": 0.16, "mean_absolute_difference_as_percent_of_the_mean_size": 7.8, "mean_absolute_difference_in_changes_between_members_as_percent_of_their_mean_size": 7.5}, "r²SCAN against HSE06": {"on_each_member's_sign": {"agree": 2, "disagree": 0}, "on_each_pair's_order": {"agree": 1, "disagree": 0}, "mean_difference": 0.0, "mean_absolute_difference_as_percent_of_the_mean_size": 5.3, "mean_absolute_difference_in_changes_between_members_as_percent_of_their_mean_size": 7.5}}}, {"quantity": "the reverse barrier, in eV", "methods_and_checks": ["Plane-wave PAW DFT, with waves that fade out about a cutoff of 510 eV and end at 561, the one k-point (¼, ¼, ¼) and 0.01 eV of Gaussian smearing. A learned potential proposed each route, and r²SCAN and HSE06 each relaxed its ends and its elastic band, unless a member's note says otherwise. The other hybrids are single points on HSE06's path, and the other functionals on r²SCAN's. Each member has its own lowest route, so the partner atoms can differ, as well as what the series changes. A route has a start and an end. Each is this route's own local minimum, with the reactants or the products side by side, and their lowest form can lie well under it. Against 10 measured activation energies of H₂'s reaction with dangling bonds and of the H's loss, with zero-point terms, HSE06 was 0.35 eV off on average (16% of their size). That missed our marks, but beat predicting no change between like cases. The others' mean misses were: HISS 0.36 eV (17%), r²SCAN 0.39 eV (18%). At the Si and Ge of a channel, its barriers counted from H₂ in the gas were on average 0.33 eV too low (21%), and its energies to free an H atom 0.48 eV too high (18%). Some of the measured barriers count from H₂ dissolved in the oxide, which could move that first error by 0.1 eV (6%) either way. Those are all in Si, SiGe, SiC or SiO₂, and no other material's, passivant's or step's energy was checked."], "members": [{"member": "H that leaves", "note": "The step is H in the O vacancy → the vacancy + H on a nearby anion, in a cell of charge +1.", "HSE06": 0.37, "HISS": 0.42, "r²SCAN": 0.35}, {"member": "a proton that strips its H", "note": "The step is H in the O vacancy + H on a nearby anion → the vacancy + H₂, in a cell of charge +2. In r²SCAN another route's start, with the reactants placed otherwise, lies 0.08 eV under this one's, so the barrier from there is that much higher.", "HSE06": 0.21, "HISS": 0.26, "r²SCAN": 0.2}], "agreement": {"margin": 0.05, "all methods": {"on_each_member's_sign": {"agree": 2, "disagree": 0}, "on_each_pair's_order": {"agree": 1, "disagree": 0}}, "HISS against HSE06": {"on_each_member's_sign": {"agree": 2, "disagree": 0}, "on_each_pair's_order": {"agree": 1, "disagree": 0}, "mean_difference": 0.05, "mean_absolute_difference_as_percent_of_the_mean_size": 17.2, "mean_absolute_difference_in_changes_between_members_as_percent_of_their_mean_size": 0.0}, "r²SCAN against HSE06": {"on_each_member's_sign": {"agree": 2, "disagree": 0}, "on_each_pair's_order": {"agree": 1, "disagree": 0}, "mean_difference": -0.015, "mean_absolute_difference_as_percent_of_the_mean_size": 5.2, "mean_absolute_difference_in_changes_between_members_as_percent_of_their_mean_size": 6.3}}}, {"quantity": "the reaction energy, in eV", "methods_and_checks": ["Plane-wave PAW DFT, with waves that fade out about a cutoff of 510 eV and end at 561, the one k-point (¼, ¼, ¼) and 0.01 eV of Gaussian smearing. A learned potential proposed each route, and r²SCAN and HSE06 each relaxed its ends and its elastic band, unless a member's note says otherwise. The other hybrids are single points on HSE06's path, and the other functionals on r²SCAN's. Each member has its own lowest route, so the partner atoms can differ, as well as what the series changes. A route has a start and an end. Each is this route's own local minimum, with the reactants or the products side by side, and their lowest form can lie well under it. Against 10 measured activation energies of H₂'s reaction with dangling bonds and of the H's loss, with zero-point terms, HSE06 was 0.35 eV off on average (16% of their size). That missed our marks, but beat predicting no change between like cases. The others' mean misses were: HISS 0.36 eV (17%), r²SCAN 0.39 eV (18%). At the Si and Ge of a channel, its barriers counted from H₂ in the gas were on average 0.33 eV too low (21%), and its energies to free an H atom 0.48 eV too high (18%). Some of the measured barriers count from H₂ dissolved in the oxide, which could move that first error by 0.1 eV (6%) either way. Those are all in Si, SiGe, SiC or SiO₂, and no other material's, passivant's or step's energy was checked."], "members": [{"member": "H that leaves", "note": "The step is H in the O vacancy → the vacancy + H on a nearby anion, in a cell of charge +1.", "HSE06": 3.15, "HISS": 3.37, "r²SCAN": 3.28}, {"member": "a proton that strips its H", "note": "The step is H in the O vacancy + H on a nearby anion → the vacancy + H₂, in a cell of charge +2. In r²SCAN another route's start, with the reactants placed otherwise, lies 0.08 eV under this one's, so the barrier from there is that much higher.", "HSE06": 0.39, "HISS": 0.39, "r²SCAN": 0.3}], "agreement": {"margin": 0.05, "all methods": {"on_each_member's_sign": {"agree": 2, "disagree": 0}, "on_each_pair's_order": {"agree": 1, "disagree": 0}}, "HISS against HSE06": {"on_each_member's_sign": {"agree": 2, "disagree": 0}, "on_each_pair's_order": {"agree": 1, "disagree": 0}, "mean_difference": 0.11, "mean_absolute_difference_as_percent_of_the_mean_size": 6.2, "mean_absolute_difference_in_changes_between_members_as_percent_of_their_mean_size": 8.0}, "r²SCAN against HSE06": {"on_each_member's_sign": {"agree": 2, "disagree": 0}, "on_each_pair's_order": {"agree": 1, "disagree": 0}, "mean_difference": 0.02, "mean_absolute_difference_as_percent_of_the_mean_size": 6.2, "mean_absolute_difference_in_changes_between_members_as_percent_of_their_mean_size": 8.0}}}]}